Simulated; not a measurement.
{"material": "Im-3m Cr(100) on F-43m GaN(100)", "family": "metals on semiconductors and insulators", "design": {"substrate": "GaN F-43m", "film": "Cr", "fit": 1}, "method": "One abrupt interface between two stoichiometric slabs in vacuum, at 0 K, with the film strained to the substrate. Indices are on the axes of each space group's standard setting. Each crystal was relaxed beforehand in r²SCAN+rVV10 in VASP. The learned potential PET-MAD ranked its faces and endings, and with D3 chose the arrangement, and but for magnetic metals and some other magnets set the film's thinning and inner displacements and each slab's far face, which DFT holds as they are. r²SCAN+rVV10 in our DFT code (PAW, 480 eV, dipole correction) relaxed up to 6 Å on each side of the interface, and the same atoms of each slab alone, for up to three pairs of endings. The values are those of the pair with the highest work of separation less the cost of its two cuts, which is the potential's less what the bare slabs gain in DFT. Band edges are those of the unstrained bulk crystals in HSE06, plus any spin–orbit shift from r²SCAN in VASP, lined up by the atoms' potentials in each slab's middle, and followed to the interface along any field there.", "check_against_measurements": {"summary": "The barriers were compared with published measurements on 249 pairs, whatever face was measured and with a pair's two barriers related by its measured gap, and were 0.45 eV off for electrons and 0.53 for holes (root mean square), with the largest misses on wide gaps. Their differences between two substrates under one metal beat predicting none, though for electrons only narrowly without the gaps of over 5 eV, but those between two metals on one substrate didn't: they were 0.44 eV off against 0.38, though 70% of those measured at 0.2 eV or more had the right sign. The works were compared with those of 62 pairs, mostly from liquid drops on ceramics or glass and then raised by 28% (the median by which the solid metals' calculated surface energies exceed their liquids' measured surface tensions), and were 0.76 J/m² too high on average, most of all on nitrides, SiC and diamond, and their differences were worse than predicting none (1.04 against 0.54 J/m²). The dipole is unchecked. Where two metals' barriers were calculated to differ by 0.65 eV or more, the measured difference was typically a third of that, so a ranking of metals is the calculation's, and may not hold in real contacts. The 25 electron barriers that were calculated at 0.6 eV or less, with 1.5 eV or more for holes, were 0.5 eV too low on average. About a fifth of the library was added after this comparison: most of its magnets, ordered alloys and semimetals, every crystal of over 24 atoms, and those with Pr, Nd or a noble gas. Eleven electron barriers with those metals, seven of them Cr's, were then 0.77 eV off, or 0.43 without Cr on BN, which was 2.2 eV too low. Three more were stopped unfinished.", "properties": {"electron barrier": {"bar": "missed, with an error in a change of substrate of 0.63 eV, against a bar of 0.40 and 1.31 for predicting no change", "least_change_taken_as_resolved": "0.65 eV"}, "hole barrier": {"bar": "missed, with an error in a change of substrate of 0.80 eV, against a bar of 0.40 and 1.71 for predicting no change", "least_change_taken_as_resolved": "0.8 eV"}}, "failed": {"a barrier's change between two metals on one substrate": "an error of 0.44 eV, against a bar of 0.40 and 0.38 for predicting no change", "work of separation": "an error in a change of 1.04 J/m², against a bar of 0.45 and 0.54 for predicting no change"}}, "known_limit": "Against measurements of liquid metals on crystals with a gap, this method's works of separation did worse than predicting no change. They are those of ideal, clean faces, and can be many times the measured ones, above all on diamond, SiC and nitrides. Our DFT code often warns that a k-mesh, which is shifted off Γ, lacks the crystal's symmetry. For 107 bulk crystals with that warning, the HSE06 gaps were within 0.1 eV of VASP's. Its effect on the slabs is untested.", "warnings": ["r²SCAN makes chromium's moments several times too large, and its real order is a spin-density wave, so these values needn't be real chromium's.", "Chromium's calculated lattice constant is 2.3% over the measured one, so the strains aren't real chromium's.", "Nothing tests how far the two crystals would react in time, or whether this interface could be grown. Other faces, endings or oxygen contents can give very different values."], "caution": "Some of these results are doubtful; see the notes after them.", "substrate": {"formula": "GaN", "space_group": "F-43m", "lattice_lengths_A": [4.497, 4.497, 4.497], "face": "(100)", "cells_in_the_ending": 2, "outer_planes_before_relaxing": "N, Ga₂ at 1.1 Å, N₂ at 2.2 Å", "on_the_relaxed_bare_face": "each element's outermost atom lies at a depth of 0.0 Å for N and 1.2 Å for Ga", "hse06_gap_eV": 3.0, "r2scan_rvv10_gap_without_spin_orbit_coupling_eV": 2.14, "spin_orbit_coupling_included": true, "bare_ionisation_energy_eV": 9.23, "bare_electron_affinity_eV": 6.23}, "film": {"formula": "Cr", "space_group": "Im-3m", "lattice_lengths_A": [2.951, 2.951, 2.951], "face": "(100)", "cells_in_the_ending": 1, "outer_planes_before_relaxing": "Cr, Cr at 1.5 Å, Cr at 3.0 Å", "space_group_note": "The group is that without the spins. The cell was relaxed in a magnetic order of lower symmetry.", "note": "The lattice lengths are the unstrained crystal's, and the bare levels the strained film's.", "bare_work_function_eV": 3.82}, "fit": "5 cells of Cr(100) on 4 of GaN(100), with [02-1] along [01-1], in 40.4 Å² and 112 atoms; the film is strained by −3.6% and −3.6% in the plane and +4.0% along its normal", "values": {"electron_barrier_eV": 0.98, "hole_barrier_eV": 2.03, "work_of_separation_J_per_m2": 4.87, "shortest_distance_across_A": 1.99, "interface_dipole_eV": -3.38}, "standard_errors": {}, "definitions": {"electron_barrier_eV": "The substrate's conduction edge less the Fermi level.", "hole_barrier_eV": "The Fermi level less the substrate's valence edge.", "work_of_separation_J_per_m2": "The energy to part the interface into two relaxed slabs, with the film still strained.", "shortest_distance_across_A": "The shortest distance between an atom of the substrate and one of the film.", "interface_dipole_eV": "How far joining raises the film's levels against the substrate's, from where a common vacuum level puts them."}, "search": ["the learned potential PET-MAD, with D3's dispersion, relaxed 32 placings of 2 pairs of endings, and has a work of separation of 5.94 J/m² for this one", "GaN(100) is made neutral by a partly filled outer plane, and ends, before relaxing and in 2 cells of its face, in N, Ga₂ at 1.1 Å, N₂ at 2.2 Å", "Cr ends, before relaxing and in one cell of its face, in Cr, Cr at 1.5 Å, Cr at 3.0 Å", "the potential has no spin, and was given V in place of Cr", "in the search, magnetic Cr kept its bulk's structure throughout"], "other_endings": [], "bonding": "shortest distance across 1.99 Å (Cr–N, the film's atom first); contacts within 1.17 times their covalent radii and 0.7 Å of both atoms' shortest: Cr–N 24.7 per nm² at 1.99–2.12 Å, Cr–Ga 9.9 per nm² at 2.47–2.58 Å", "magnetism": ["bulk Cr is antiferromagnetic, with 2.7 µB on Cr, which came lowest from 3 collinear starts in VASP's r²SCAN before it was relaxed, by 293 meV for each magnetic atom; longer and non-collinear orders weren't tried, and the real crystal's may differ", "in our DFT code's spheres, which differ from VASP's, its magnetic atoms nearest the interface have 2.2 to 2.4 µB on Cr, against 3.2 µB on Cr at the bare face; inside the slab they have 2.3 µB on Cr", "Cr's cells are counted as magnetic ones, and its slab's moments needn't cancel", "with spins started as in the bulk, the joined cell has −4.1 µB, and its parts −0.1"], "moments_of_the_structures_atoms_bohr_magnetons": [-0.0, 0.0, 0.0, 0.0, 0.0, 0.0, 0.0, -0.0, 0.0, 0.0, -0.0, -0.0, -0.0, -0.0, -0.0, -0.0, -0.0, -0.0, -0.0, -0.0, -0.0, -0.0, -0.0, -0.0, -0.0, -0.0, -0.0, -0.0, 0.0, -0.0, -0.0, -0.0, -0.02, -0.02, -0.02, -0.14, -0.0, 0.0, 0.0, 0.0, 0.0, 0.0, 0.0, -0.0, 0.0, 0.0, 0.0, -0.0, -0.0, -0.0, -0.0, -0.0, -0.0, -0.0, -0.0, -0.0, -0.0, -0.0, -0.0, -0.0, -0.0, -0.0, -0.0, -0.0, 0.0, -0.0, -0.0, -0.01, -0.02, -0.01, -0.01, -0.14, -3.22, 2.55, -2.34, 2.3, -2.19, 2.23, -1.9, 2.25, -3.22, 2.55, -2.36, 2.3, -2.22, 2.2, -2.43, 2.3, -3.22, 2.55, -2.34, 2.29, -2.19, 2.16, -1.89, 2.36, -3.22, 2.55, -2.36, 2.29, -2.22, 2.16, -2.44, 2.33, -3.22, 2.55, -2.36, 2.29, -2.22, 2.23, -2.43, 2.22], "structure": {"cell_A": [[0.0, 6.359, 0.0], [-6.359, 0.0, 0.0], [0.0, 0.0, 46.08]], "symbols": "N Ga Ga N N Ga Ga N N Ga Ga N N Ga Ga N N Ga Ga N N Ga Ga N N Ga Ga N N Ga Ga N N Ga Ga N N Ga Ga N N Ga Ga N N Ga Ga N N Ga Ga N N Ga Ga N N Ga Ga N N Ga Ga N N Ga Ga N N Ga Ga N Cr Cr Cr Cr Cr Cr Cr Cr Cr Cr Cr Cr Cr Cr Cr Cr Cr Cr Cr Cr Cr Cr Cr Cr Cr Cr Cr Cr Cr Cr Cr Cr Cr Cr Cr Cr Cr Cr Cr Cr", "substrate_atoms": 72, "positions_from_the_learned_potential_A": [[-0.06, 1.59, 6.92], [-3.17, 3.44, 8.13], [-6.35, 2.92, 8.14], [-4.77, 3.18, 9.24], [-1.59, 3.18, 9.24], [-4.75, 1.59, 10.38], [-4.79, 4.77, 10.37], [-0.0, 1.59, 11.48], [-6.36, 4.77, 11.5], [-3.18, 3.18, 12.62], [-0.0, 3.18, 12.62], [-4.77, 3.18, 13.74], [-1.59, 3.18, 13.74], [-1.59, 4.77, 14.86], [-1.59, 1.59, 14.86], [-0.0, 1.59, 15.99], [-0.0, 4.77, 15.99], [-3.18, 3.18, 17.11], [0.0, 3.18, 17.11], [-4.77, 3.18, 18.24], [-1.59, 3.18, 18.24], [-4.77, 1.59, 19.36], [-4.77, 4.77, 19.36], [0.0, 1.59, 20.48], [0.0, 4.77, 20.48], [-3.19, 3.17, 21.59], [-6.35, 3.17, 21.59], [-4.77, 3.16, 22.74], [-1.6, 3.17, 22.71], [-1.59, 4.75, 23.8], [-1.57, 1.62, 23.85], [-6.36, 1.58, 24.99], [-0.01, 4.76, 24.92], [-0.33, 6.29, 26.1], [-6.05, 3.22, 26.1], [-2.46, 3.48, 27.88], [-3.24, 4.77, 6.92], [-6.35, 0.26, 8.13], [-3.17, 6.1, 8.14], [-1.59, 6.36, 9.24], [-4.77, 0.0, 9.24], [-1.57, 4.77, 10.38], [-1.61, 1.59, 10.37], [-3.18, 4.77, 11.48], [-3.18, 1.59, 11.5], [-0.0, 6.36, 12.62], [-3.18, 6.36, 12.62], [-1.59, 6.36, 13.74], [-4.77, 6.36, 13.74], [-4.77, 1.59, 14.86], [-4.77, 4.77, 14.86], [-3.18, 4.77, 15.99], [-3.18, 1.59, 15.99], [0.0, 0.0, 17.11], [-3.18, 0.0, 17.11], [-1.59, 0.0, 18.24], [-4.77, 0.0, 18.24], [-1.59, 4.77, 19.36], [-1.59, 1.59, 19.36], [-3.18, 4.77, 20.48], [-3.18, 1.59, 20.48], [-0.0, 0.01, 21.59], [-3.17, 0.0, 21.59], [-1.59, 0.02, 22.74], [-4.76, 0.01, 22.71], [-4.78, 1.56, 23.85], [-4.79, 4.79, 23.8], [-3.19, 4.78, 24.93], [-3.18, 1.6, 25.03], [-3.43, 3.24, 26.06], [-2.93, 6.32, 26.06], [-3.88, 6.14, 27.87], [-3.81, 6.08, 39.16], [-5.71, 0.36, 37.62], [-3.81, 6.08, 36.09], [-5.71, 0.36, 34.56], [-3.81, 6.08, 33.02], [-5.71, 0.36, 31.49], [-3.81, 6.08, 29.95], [-5.71, 0.36, 28.42], [-1.26, 1.0, 39.16], [-3.17, 1.63, 37.62], [-1.26, 1.0, 36.09], [-3.17, 1.63, 34.56], [-1.26, 1.0, 33.02], [-3.17, 1.63, 31.49], [-1.26, 1.0, 29.95], [-3.17, 1.63, 28.42], [-2.53, 3.54, 39.16], [-4.44, 4.18, 37.62], [-2.53, 3.54, 36.09], [-4.44, 4.18, 34.56], [-2.53, 3.54, 33.02], [-4.44, 4.18, 31.49], [-2.53, 3.54, 29.95], [-4.44, 4.18, 28.42], [-6.35, 4.81, 39.16], [-1.9, 5.45, 37.62], [-6.35, 4.81, 36.09], [-1.9, 5.45, 34.56], [-6.35, 4.81, 33.02], [-1.9, 5.45, 31.49], [-6.35, 4.81, 29.95], [-1.9, 5.45, 28.42], [-5.08, 2.27, 39.16], [-0.63, 2.9, 37.62], [-5.08, 2.27, 36.09], [-0.63, 2.9, 34.56], [-5.08, 2.27, 33.02], [-0.63, 2.9, 31.49], [-5.08, 2.27, 29.95], [-0.63, 2.9, 28.42]], "relaxed_positions_A": [[-0.06, 1.59, 6.92], [-3.17, 3.44, 8.13], [-6.35, 2.92, 8.14], [-4.77, 3.18, 9.24], [-1.59, 3.18, 9.24], [-4.75, 1.59, 10.38], [-4.79, 4.77, 10.37], [-0.0, 1.59, 11.48], [-6.36, 4.77, 11.5], [-3.18, 3.18, 12.62], [0.0, 3.18, 12.62], [-4.77, 3.18, 13.74], [-1.59, 3.18, 13.74], [-1.59, 4.77, 14.86], [-1.59, 1.59, 14.86], [0.0, 1.59, 15.99], [0.0, 4.77, 15.99], [-3.18, 3.18, 17.11], [0.0, 3.18, 17.11], [-4.77, 3.18, 18.24], [-1.59, 3.18, 18.24], [-4.77, 1.59, 19.36], [-4.77, 4.77, 19.36], [0.0, 1.59, 20.48], [0.0, 4.77, 20.48], [-3.19, 3.18, 21.6], [-6.36, 3.18, 21.6], [-4.77, 3.17, 22.73], [-1.6, 3.17, 22.71], [-1.57, 4.75, 23.83], [-1.57, 1.62, 23.86], [-6.36, 1.59, 24.97], [-0.0, 4.77, 24.94], [-0.21, 6.33, 26.15], [-6.16, 3.2, 26.15], [-2.5, 3.47, 27.95], [-3.24, 4.77, 6.92], [-6.35, 0.26, 8.13], [-3.17, 6.1, 8.14], [-1.59, 6.36, 9.24], [-4.77, 0.0, 9.24], [-1.57, 4.77, 10.38], [-1.61, 1.59, 10.37], [-3.18, 4.77, 11.48], [-3.18, 1.59, 11.5], [0.0, 6.36, 12.62], [-3.18, 6.36, 12.62], [-1.59, 6.36, 13.74], [-4.77, 6.36, 13.74], [-4.77, 1.59, 14.86], [-4.77, 4.77, 14.86], [-3.18, 4.77, 15.99], [-3.18, 1.59, 15.99], [0.0, 0.0, 17.11], [-3.18, 0.0, 17.11], [-1.59, 0.0, 18.24], [-4.77, 0.0, 18.24], [-1.59, 4.77, 19.36], [-1.59, 1.59, 19.36], [-3.18, 4.77, 20.48], [-3.18, 1.59, 20.48], [-0.0, 0.0, 21.61], [-3.17, 0.0, 21.6], [-1.59, 0.01, 22.73], [-4.76, 0.01, 22.71], [-4.78, 1.57, 23.86], [-4.79, 4.79, 23.83], [-3.18, 4.77, 24.93], [-3.18, 1.59, 25.01], [-3.46, 3.22, 26.06], [-2.9, 6.32, 26.05], [-3.84, 6.13, 27.94], [-3.81, 6.07, 39.01], [-5.71, 0.35, 37.48], [-3.81, 6.07, 35.95], [-5.71, 0.35, 34.41], [-3.8, 6.07, 32.93], [-5.71, 0.35, 31.45], [-3.8, 6.07, 30.0], [-5.69, 0.31, 28.44], [-1.26, 0.99, 39.01], [-3.17, 1.62, 37.48], [-1.26, 0.99, 35.95], [-3.17, 1.62, 34.41], [-1.26, 0.99, 32.94], [-3.17, 1.62, 31.44], [-1.26, 0.99, 29.96], [-3.17, 1.62, 28.4], [-2.53, 3.53, 39.01], [-4.44, 4.17, 37.48], [-2.53, 3.53, 35.95], [-4.44, 4.17, 34.41], [-2.54, 3.53, 32.93], [-4.44, 4.17, 31.43], [-2.54, 3.53, 30.0], [-4.43, 4.13, 28.27], [-6.35, 4.8, 39.01], [-1.9, 5.44, 37.48], [-6.35, 4.8, 35.95], [-1.9, 5.44, 34.41], [-6.35, 4.8, 32.94], [-1.9, 5.44, 31.43], [-6.35, 4.8, 29.94], [-1.91, 5.47, 28.27], [-5.08, 2.26, 39.01], [-0.63, 2.89, 37.48], [-5.08, 2.26, 35.95], [-0.63, 2.89, 34.41], [-5.08, 2.26, 32.94], [-0.63, 2.89, 31.45], [-5.08, 2.26, 29.96], [-0.66, 2.93, 28.45]], "largest_force_eV_per_A": 0.064}, "notes_on_the_results": {"warnings": ["The slab of GaN carries a field, by which its levels are put 0.14 eV higher at the interface than in its middle. The values are less sure for that.", "Alone, the slab of GaN has states deep in its gap, as a face that isn't fully reconstructed does. Its bare levels, the dipole and the work may therefore be far from a real surface's, and so may the line-up where the crystals hardly bond.", "The crystals have begun to react or mix, and the values include that. These atoms have lost at least half of their shortest bonds to their own crystal, and are bonded to the other: 2 N of GaN (from Ga to Cr)."]}, "run_times": ["structure search with the learned potential PET-MAD and D3 (112 atoms): 244 s on 16 vCPUs (AMD EPYC).", "r²SCAN+rVV10 potentials and edges of a bulk crystal in our DFT code (2 atoms): 6 s on 16 vCPUs (AMD EPYC).", "HSE06 band edges of a bulk crystal in our DFT code (2 atoms): 4 s on 16 vCPUs (AMD EPYC).", "r²SCAN+rVV10 relaxation of a slab in our DFT code, 3 runs (40 to 112 atoms): 59 to 2,269 s each on 16 vCPUs (AMD EPYC, Intel Xeon).", "r²SCAN+rVV10 single point of a slab in our DFT code (112 atoms): 336 s on 60 vCPUs (Intel Xeon).", "r²SCAN+rVV10 single point of a slab in our DFT code, 2 runs (40 to 72 atoms): 57 to 253 s each on 16 vCPUs (AMD EPYC, Intel Xeon)."]}